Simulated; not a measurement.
{"formula": "Fe5Al2", "space_group": "R-3m", "property": "relaxed structure and formation energy", "method": {"name": "r²SCAN", "program": "dft", "known_error": "On magnetic metals in our tests, it missed measured formation enthalpies by 0.08 eV per atom and volumes by 2% on average. Its competing phases and elements may have used one too. Put on one zero, their energies agreed within 0.13 meV per atom in nine of ten, but about one magnetic run in fifty ended in another state."}, "notes": ["A learned potential took the relaxation's first steps, and DFT finished it. No distortion of lower symmetry was looked for, except any that an order of spins or orbitals brings, so the crystal may be unstable against one.", "The hull is built from a list of measured and predicted phases of these elements, in the same method. Most of those were relaxed by a learned potential and then loosely by DFT, which in a few left the potential's cell as it was.", "In our tests the cohesive energies of 22 transition metals missed by 0.4 eV per atom on average, and a compound carries its elements' errors in proportion.", "The states at the Fermi level are averaged over about 0.1 eV.", "A label such as Fe1 counts that element's sites, in the structure's order.", "The formation energy is relative to ferromagnetic bcc Fe and fcc Al.", "Our list of phases has no other structure of this formula, so none was compared.", "r²SCAN puts the magnetic metals Cr, Fe and Co too low in energy beside many of their compounds, so one that has been made can seem unstable, most of all where that element is among its competing phases. In our tests, the formation energies of CoSb, Co₂P, Zr₂Co, HfCo₂, FeGe, FeSi and Cr₃Si lay about 0.1 to 0.2 eV per atom above measured ones, but those of Pt's alloys with Cr or Fe (CrPt₃, FePt, FePt₃ and Fe₃Pt) lay about as far below.", "r²SCAN can give a metal moments that are too large, or that the real one lacks, and can choose the wrong order."], "structure": {"cell": {"a": 4.098, "c": 17.592}, "sites": [["Fe", "3a", 0, 0, 0], ["Fe", "6c", 0, 0, 0.1472], ["Fe", "6c", 0, 0, 0.285], ["Al", "6c", 0, 0, 0.4249]], "relaxed_in": "r²SCAN", "before_relaxation": {"source": "a guess, made by putting other elements into another crystal's structure, and relaxing or resizing it with learned potentials", "space_group": "R-3m", "cell": {"a": 4.086, "c": 17.657}, "sites": [["Fe", "3a", 0, 0, 0], ["Fe", "6c", 0, 0, 0.1479], ["Fe", "6c", 0, 0, 0.2847], ["Al", "6c", 0, 0, 0.4249]]}}, "values": {"formation_energy_eV_per_atom": -0.188, "energy_above_hull_meV_per_atom": 17, "cohesive_energy_eV_per_atom": 4.55, "band_gap_eV": 0.0, "states_at_fermi_level_per_eV_per_atom": 0.73, "unenhanced_sommerfeld_coefficient_mJ_per_K2_per_mol_of_atoms": 1.73, "density_g_per_cm3": 6.49, "volume_Å3_per_atom": 12.18, "magnetic_order": "ferromagnetic", "kind_of_order_is_decided_in_this_method": true, "net_moment_μB_per_formula_unit": 12.13, "dimensions_of_bonding": 3, "is_polar": false, "nearest_neighbours_Å": {"Fe–Fe": 2.42, "Fe–Al": 2.46}, "neighbours": {"Fe1": "8 Fe (6 at 2.51 and 2 at 2.59 Å) and 6 Al at 2.86 Å", "Fe2": "8 Fe (5 at 2.42 to 2.59 and 3 at 2.94 Å) and 6 Al (3 at 2.56 and 3 at 2.89 Å)", "Fe3": "10 Fe (4 at 2.42 to 2.51 and 6 at 2.91 to 2.94 Å) and 4 Al (1 at 2.46 and 3 at 2.49 Å)", "Al": "13 Fe at 2.46 to 2.89 Å and 1 Al at 2.64 Å"}, "lowest_mixture_of_other_formulas": [{"formula": "Fe3Al", "space_group": "R-3m", "share_of_atoms": 0.571, "formation_energy_eV_per_atom": -0.188, "structure_is_from": "our own calculations"}, {"formula": "Fe2Al", "space_group": "P-3m1", "share_of_atoms": 0.429, "formation_energy_eV_per_atom": -0.227, "structure_is_from": "Alexandria"}], "energy_above_that_mixture_meV_per_atom": 17}, "notes_on_the_results": {"notes": ["The relaxed crystal is itself among the listed phases, one built by analogy with a form of V₃Fe₂Al₂."]}, "run_times": {"relaxation_and_ground_state": ["The learned potential PET-OMat, first guess at the structure, which DFT may not use (7 atoms): 10 s on 4 vCPUs (AMD EPYC).", "r²SCAN single point, 12 runs (7 atoms): from 7 s (675 k-points, light settings) to 20 s (1,323 k-points, spin-polarised) on 4 vCPUs (AMD EPYC), summing to 2.5 min.", "r²SCAN single point, 15 runs (spin-polarised): from 7 s (14 atoms, 392 k-points, light settings) to 38 s (28 atoms, 252 k-points) on 16 vCPUs (AMD EPYC), summing to 3.1 min.", "r²SCAN relaxation, 6 runs (spin-polarised): from 8 s (7 atoms, 500 k-points, 7 steps) to 70 s (14 atoms, 240 k-points, 29 steps) on 16 vCPUs (AMD EPYC), summing to 2.8 min.", "r²SCAN single point with band energies (7 atoms, 1,323 k-points, bands at 264 k-points, spin-polarised): 13 s on 16 vCPUs (AMD EPYC).", "Together these used 1.8 vCPU-hours."]}}